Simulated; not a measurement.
{"formula": "Cs3GaBr4", "space_group": "Pmn2_1", "property": "Bader charges", "method": {"name": "r²SCAN+rVV10, with Bader's analysis of the density", "program": "our DFT code", "known_error": "In our tests on over 100 crystals, our DFT code's and VASP's mean charges of an element differed by 0.01 e in the median, and by about 0.3 e at most, in perchlorates, where our DFT code's match a calculation with all the electrons."}, "notes": ["Sites are numbered by element in the order of the structure's list, and are given only where an element's atoms differ by 0.05 e or more.", "A Bader charge is not an oxidation state: in a salt it's usually smaller, and in an alloy it also counts how the atoms share the space.", "Our own script averages the atoms' charges, and gives any maximum of the density on a bond between two like atoms of a non-metal or metalloid to those atoms.", "The remaining notes are on the crystal's structure and ground state.", "The gap of a halide in r²SCAN+rVV10 is typically 25 to 35% too narrow, by our tests."], "structure": {"cell": {"a": 13.695, "b": 7.111, "c": 7.117}, "sites": [["Cs", "2a", 0, 0.2201, 0], ["Cs", "4b", 0.2499, 0.2544, 0.4709], ["Ga", "2a", 0, 0.7331, 0.4928], ["Br", "2a", 0, 0.1162, 0.5021], ["Br", "2a", 0, 0.7185, 0.1103], ["Br", "4b", 0.238, 0.7538, 0.4713]], "relaxed_in": "r²SCAN+rVV10", "starting_structure": "a calculated one from the Alexandria database"}, "values": {"mean_charges_e": {"Cs": 0.84, "Ga": 0.6, "Br": -0.78}, "charges_of_unlike_sites_e": {"Br1": -0.75, "Br2": -0.75, "Br3": -0.81}, "mean_basin_volumes_Å3": {"Cs": 40.6, "Ga": 32.5, "Br": 45.2}}, "ground_state": {"method": "r²SCAN+rVV10", "program": "our DFT code", "energy_above_hull_meV_per_atom": 107, "magnetic_order": "none"}, "notes_on_the_results": {"notes": ["The basins leave out 3% of the cell, where the density is under 0.001 electrons per bohr³."]}, "run_times": {"this_property": ["Our DFT code, r²SCAN+rVV10 single point with Bader charges (16 atoms, 64 k-points): 11 s on 16 vCPUs (AMD EPYC)."]}}